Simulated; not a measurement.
{"formula": "La2NiPt3Ge4", "space_group": "P-4m2", "property": "optical response and colour of a metal", "method": {"name": "r²SCAN", "program": "dft", "known_error": "In our tests on 21 metals, its reflectance near 633 nm missed the measured one by 4 percentage points in the median, but by 19 to 28 in copper, TiN and AuAl₂, and in an earlier test by 38 in VN."}, "notes": ["The spectrum is that of independent particles, without local fields or spin–orbit coupling. The free electrons' damping isn't calculated, but taken as 0.1 eV. The transitions between bands are smeared by 0.1 eV, and their lifetimes, which would smooth peaks and dips, are left out.", "A reflectance is a flat surface's at normal incidence, and the colour is that of its mirror reflection in daylight. They and ε are means over polarisations. The film is free-standing and has that mean ε, and the sunlight is AM1.5G. The sphere is far smaller than the wavelength, and a value for a range is a mean over photon energy.", "r²SCAN misplaces the f levels of La, so the transitions from or to them are unreliable.", "The lowest plasmon is taken as the first energy at which ε₁ rises through zero with an ε₂ under 2, or under 5 if that zero is sharp. The strongest peak of energy loss can lie far higher. Over 8 eV ε₁ often grazes zero, so the plasmon can be many eV wide, and another zero could have counted. Its energy hasn't been tested against measurement."], "structure": {"cell": {"a": 4.361, "c": 9.992}, "sites": [["La", "2g", 0, 0.5, 0.2496], ["Ni", "1a", 0, 0, 0], ["Pt", "1b", 0.5, 0.5, 0], ["Pt", "2g", 0, 0.5, 0.6252], ["Ge", "1c", 0.5, 0.5, 0.5], ["Ge", "1d", 0, 0, 0.5], ["Ge", "2g", 0, 0.5, 0.8775]], "relaxed_in": "r²SCAN", "starting_structure": "a calculated one from the Alexandria database"}, "values": {"unscreened_plasma_energy_of_free_electrons_eV": 4.24, "least_unscreened_plasma_energy_over_polarisations_eV": 2.21, "polarisation_of_plasmon_and_onset": "across c", "lowest_plasmon_eV": 13.53, "interband_onset_eV": null, "reflectance_percent": {"450 nm": 44, "550 nm": 43, "633 nm": 50, "650 nm": 52}, "permittivity_at_633_nm": {"ε1": -2.4, "ε2": 12}, "interband_ε2": {"0.5 eV": 68, "0.75 eV": 42, "1 eV": 30, "1.25 eV": 24, "1.5 eV": 17, "2 eV": 11, "3 eV": 8.6, "5 eV": 7.8}, "plasmonic_quality_−ε1/ε2_at_633_nm": 0.2, "colour_CIELAB": {"L*": 72, "a*": 3, "b*": 1, "C*": 3}, "sunlight_absorbed_by_an_opaque_piece_percent": 43, "daylight_through_a_10_nm_film_percent": 36, "width_of_hyperbolic_range_eV": 0.0, "absorption_of_a_small_sphere_in_water_um2_per_um3": {"400 to 700 nm": 21, "700 to 1350 nm": 6.8}, "mean_interband_ε2_from_800_to_2500_nm": 34}, "ground_state": {"method": "r²SCAN", "program": "dft", "energy_above_hull_meV_per_atom": 9, "magnetic_order": "none"}, "notes_on_the_results": {"notes": ["The free electrons' plasma energy is 4.24 eV (5.0 across c and 2.2 along c). The plasmon is given for light polarised across c, where the crystal conducts best. That polarisation's ε₁ first rises through zero at 2.15 eV, but with an ε₂ of 13 that is too damped to count as a plasmon. The lowest zero that is sharp, or has little loss, is the plasmon at 13.53 eV.", "For light polarised across c, the ε₂ of the transitions between bands is already over 1 at 0.3 eV, the lowest energy that is looked at, so no onset is given. A clear window, in which it stays under 1 just above the plasmon, is looked for only where the plasmon lies under 5 eV.", "At 633 nm, depending on the polarisation, it reflects 51% across c and 48% along c, a contrast of 2 points by the unrounded values.", "The absorption of a small sphere of it in water has no strong, clear peak between 0.5 and 5 eV, but rises to 51 μm² per μm³ by 5 eV. The sphere's plasmon needs ε₁ near −3.5 and a small ε₂.", "From 5.43 eV to 6.43 eV, ε₁ is negative for one polarisation and positive for another, and that is the widest of several such stretches. But to count as hyperbolic it has to be larger in size than ε₂ in both, and no such range is 0.05 eV wide. Within that stretch it comes nearest at 6.12 eV, where ε is 1.2 + 8.1i across c and −1.2 + 7.4i along c."]}, "run_times": {"this_property": ["r²SCAN single point with independent-particle optics (10 atoms, 294 k-points, 147-point k-mesh for the optics, 178 bands, k·p interpolation between the k-points): 1.9 min on 4 vCPUs (AMD EPYC)."]}}